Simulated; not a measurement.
{"formula": "NaAg2SbCl8", "space_group": "P-1", "property": "band gap", "method": {"name": "HSE06, without phonons or spin–orbit coupling, but for the values that name the coupling", "program": "dft", "known_error": "In our tests on 80 compounds of Cu or Ag, HSE06 missed the measured gap by 0.35 eV on average, and was usually too narrow."}, "notes": ["HSE06's band edges were sought on its k-mesh, at points where the ground state's bands lie at or near their edges, and where its own levels pointed to a narrower gap. So a place that symmetry doesn't fix is usually taken from those bands, and is only rough.", "The change that spin–orbit coupling makes to the gap is from HSE06 made self-consistent with it.", "Coordinates of k are in the reciprocal axes of the conventional cell."], "caution": "The crystal's structure or ground state is in some doubt; see the notes after the results.", "structure": {"cell": {"a": 6.24, "b": 5.956, "c": 8.112, "alpha": 84.84, "beta": 93.96, "gamma": 88.63}, "sites": [["Na", "1a", 0, 0, 0], ["Ag", "2i", 0.439, 0.5971, 0.7813], ["Sb", "1b", 0, 0, 0.5], ["Cl", "2i", 0.136, 0.2507, 0.2828], ["Cl", "2i", 0.1905, 0.1981, 0.708], ["Cl", "2i", 0.3125, 0.7491, 0.492], ["Cl", "2i", 0.3361, 0.7238, 0.0538]], "relaxed_in": "r²SCAN+rVV10", "starting_structure": "a calculated one from the Alexandria database"}, "values": {"band_gap_eV": 1.49, "gap_type": "indirect", "valence_top_at": "near k = (0.33, 0.41, −0.13)", "conduction_bottom_at": "Γ", "least_direct_gap_eV": 1.53, "least_direct_gap_at": "Γ", "band_gap_with_spin_orbit_eV": 1.49, "least_direct_gap_with_spin_orbit_eV": 1.53}, "ground_state": {"method": "r²SCAN+rVV10", "program": "dft", "energy_above_hull_meV_per_atom": 59, "band_gap_eV": 0.83, "band_gap_with_spin_orbit_eV": 0.82, "magnetic_order": "none"}, "notes_on_the_results": {"notes": ["The remaining notes are on the crystal's structure and ground state.", "The crystal's relaxation moved far from the starting structure."]}, "run_times": {"this_property": ["HSE06 single point with band energies (12 atoms, 60 k-points, bands at 8 k-points): 52 s on 32 vCPUs (Intel Xeon).", "HSE06 single point with band energies (12 atoms, 18 k-points, bands at 1 k-point): 7 s on 16 vCPUs (AMD EPYC).", "HSE06+SOC single point with band energies (12 atoms, 18 k-points, bands at 1 k-point): 2.0 min on 16 vCPUs (Intel Xeon).", "Together these used 62 vCPU-minutes."]}}